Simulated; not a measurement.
{"formula": "BaInSn", "space_group": "P-6m2", "property": "Bader charges", "method": {"name": "r²SCAN, with Bader's analysis of the density", "program": "our DFT code", "known_error": "In our tests on over 100 crystals, our DFT code's and VASP's mean charges of an element differed by 0.01 e in the median, and by about 0.3 e at most, in perchlorates, where our DFT code's match a calculation with all the electrons."}, "notes": ["A Bader charge is not an oxidation state: in a salt it's usually smaller, and in an alloy it also counts how the atoms share the space.", "Our own script averages the atoms' charges, and gives any maximum of the density on a bond between two like atoms of a non-metal or metalloid to those atoms.", "Electrons between the atoms, as in an electride, count as an atom's unless the density has a maximum there.", "The values leave out spin–orbit coupling."], "caution": "The crystal's structure or ground state is in some doubt; see the notes after the results.", "values": {"mean_charges_e": {"Ba": 1.24, "In": -0.43, "Sn": -0.81}, "mean_basin_volumes_Å3": {"Ba": 31.3, "In": 35.1, "Sn": 39.9}}, "structure": {"cell": {"a": 4.891, "c": 5.133}, "sites": [["Ba", "1a", 0, 0, 0], ["In", "1d", "1/3", "2/3", 0.5], ["Sn", "1f", "2/3", "1/3", 0.5]], "relaxed_in": "r²SCAN", "starting_structure": "a guess, made by putting other elements into a known structure and scaling its cell"}, "ground_state": {"method": "r²SCAN", "program": "our DFT code", "energy_above_hull_meV_per_atom": 57, "magnetic_order": "none"}, "notes_on_the_results": {"notes": ["The remaining notes are on the crystal's structure and ground state.", "The crystal lies 57 meV per atom above another structure of this formula, one from OQMD in space group P6_3/mmc."]}, "run_times": {"this_property": ["Our DFT code, r²SCAN single point with Bader charges (3 atoms, 2,548 k-points): 30 s on 4 vCPUs (Intel Xeon)."]}}